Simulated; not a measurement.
{"formula": "V2OF7", "space_group": "Cm", "property": "electric field gradients and quadrupole couplings", "method": {"name": "r²SCAN+U+rVV10 (U = 1 eV on V)", "program": "dft", "known_error": "In our tests on 74 crystals, none a known magnet or with a U, 83 quadrupole couplings lay typically 10% from the measured ones, but small ones can be far off, and in four salts with nearly degenerate d orbitals Fe's Mössbauer splittings were mostly 1.6 to 3 times too large."}, "notes": ["The gradients are for atoms at rest. Vzz is the tensor's principal value of largest size. A coupling is the size of eQVzz/h, for the isotope's tabulated quadrupole moment Q (Stone, IAEA, INDC(NDS)-0833, 2021). A site's number counts its element's sites in the structure's order.", "The gradients are those of the magnetic state, whose order, uneven filling of the orbitals or slight distortion can give a site a gradient or an asymmetry that the structure's symmetry forbids. Where it makes a site's atoms differ, the largest is given. An NQR line leaves out the hyperfine field of that order, which would split it.", "The remaining notes are on the crystal's structure and ground state.", "In our tests on five chlorides and bromides, the gap in r²SCAN with a U was up to 1.5 eV too narrow. We have tested no fluoride, whose gap may be several eV too narrow.", "r²SCAN+U+rVV10 can choose the wrong magnetic order, or give one to a crystal that really has none.", "A U can give moments to a compound with one d electron that really has none, as it does the metal SrVO₃, and VO₂, whose ions really pair."], "caution": "The crystal's structure or ground state is in some doubt; see the notes after the results.", "structure": {"cell": {"a": 9.655, "b": 5.97, "c": 6.713, "beta": 133.16}, "sites": [["V", "2a", 0, 0, 0], ["V", "2a", 0.0295, 0, 0.5396], ["O", "2a", 0.2203, 0, 0.8459], ["F", "2a", 0.1388, 0, 0.3848], ["F", "2a", 0.7896, 0, 0.9306], ["F", "2a", 0.8692, 0, 0.6156], ["F", "4b", 0.0725, 0.269, 0.0251], ["F", "4b", 0.4554, 0.2282, 0.4212]], "relaxed_in": "r²SCAN+U+rVV10 (U = 1 eV on V)", "starting_structure": "a calculated one from the Alexandria database"}, "values": {"sites": {"V1": {"Vzz_1e21_V_per_m2": -2.0, "asymmetry": 0.09, "Vzz_axis": "towards a neighbouring F", "isotope": "51V", "quadrupole_coupling_size_MHz": 2.52, "highest_NQR_line_MHz": 0.539}, "V2": {"Vzz_1e21_V_per_m2": 9.64, "asymmetry": 0.51, "Vzz_axis": "at 87° to its shortest bond (to O)", "isotope": "51V", "quadrupole_coupling_size_MHz": 12.1, "highest_NQR_line_MHz": 2.53}, "O": {"Vzz_1e21_V_per_m2": 4.4, "asymmetry": 0.69, "isotope": "17O", "quadrupole_coupling_size_MHz": 2.73, "highest_NQR_line_MHz": 0.759}, "F1": {"Vzz_1e21_V_per_m2": 10.3, "asymmetry": 0.41}, "F2": {"Vzz_1e21_V_per_m2": 9.55, "asymmetry": 0.7}, "F3": {"Vzz_1e21_V_per_m2": 9.09, "asymmetry": 0.67}, "F4": {"Vzz_1e21_V_per_m2": 6.57, "asymmetry": 0.1}, "F5": {"Vzz_1e21_V_per_m2": 7.06, "asymmetry": 0.77}}}, "ground_state": {"method": "r²SCAN+U+rVV10", "program": "dft", "energy_above_hull_meV_per_atom": 74, "magnetic_order": "ferromagnetic", "kind_of_order_is_decided_in_this_method": false}, "notes_on_the_results": {"notes": ["By Löwdin's projections, V1's d orbitals hold 2.98 electrons, and dxy + dx²−y² − (dxz + dyz)/2 − dz² is −0.39, with z along the axis of Vzz; V2's d orbitals hold 3.06 electrons, and dxy + dx²−y² − (dxz + dyz)/2 − dz² is +0.34, with z along the axis of Vzz. These counts move charge from anions to cations, so they compare only between sites with like neighbours, and to about 0.03 electron. A positive imbalance makes Vzz more positive, but uneven p orbitals, which aren't counted, often outweigh it.", "The remaining notes are on the crystal's structure and ground state.", "Another structure of this formula, one from the Materials Project in space group Pc, lies 47 meV per atom below the crystal.", "The magnetic order is undecided, since the lowest states are too close to rank with confidence.", "The gap depends on the order: in r²SCAN+U+rVV10 and on the same k-points, another state, with opposed spins and no net moment, has a gap that is 0.11 eV wider.", "The electrons with a U may settle in several states, and this is the lowest that a search found in this cell."]}, "run_times": {"this_property": ["r²SCAN+U+rVV10 single point with electric field gradients (10 atoms, 360 k-points, spin-polarised): 29 s on 16 vCPUs (AMD EPYC).", "r²SCAN+U+rVV10 single point (10 atoms, 360 k-points, spin-polarised): 40 s on 16 vCPUs (AMD EPYC).", "Together these used 18 vCPU-minutes."]}}